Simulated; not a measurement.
{"formula": "V2Ir2GeSi", "space_group": "Pm", "property": "band gap", "method": {"name": "HSE06, without phonons or spin–orbit coupling, but for the values that name the coupling", "program": "dft", "known_error": "In our tests on nine compounds of Pd, Pt or Ir without moments, none an oxide, fluoride or chloride, HSE06 missed the measured gap by 0.3 eV on average, either way."}, "notes": ["In our tests on eight semiconductors of Ru or Ir, HSE06's gaps were 0.3 eV wider than measured on average, and r²SCAN's were the nearer in six.", "HSE06's band edges were sought on its k-mesh, at points where the ground state's bands lie at or near their edges, and where its own levels pointed to a narrower gap. So a place that symmetry doesn't fix is usually taken from those bands, and is only rough.", "The change that spin–orbit coupling makes to the gap is from HSE06 made self-consistent with it.", "Coordinates of k are in the reciprocal axes of the conventional cell."], "structure": {"cell": {"a": 9.967, "b": 4.066, "c": 9.972, "beta": 109.44}, "sites": [["V", "1a", 0, 0, 0], ["V", "1a", 0.2478, 0, 0.7504], ["V", "1a", 0.4976, 0, 0.4963], ["V", "1a", 0.7503, 0, 0.2491], ["V", "1b", 0.124, 0.5, 0.3727], ["V", "1b", 0.3738, 0.5, 0.1236], ["V", "1b", 0.6251, 0.5, 0.875], ["V", "1b", 0.8726, 0.5, 0.6241], ["Ir", "1a", 0.0011, 0, 0.2465], ["Ir", "1a", 0.246, 0, 0.9994], ["Ir", "1a", 0.499, 0, 0.7491], ["Ir", "1a", 0.7437, 0, 0.4947], ["Ir", "1b", 0.1223, 0.5, 0.6287], ["Ir", "1b", 0.3727, 0.5, 0.3681], ["Ir", "1b", 0.6294, 0.5, 0.1278], ["Ir", "1b", 0.8776, 0.5, 0.8779], ["Ge", "1a", 0.4995, 0, 0.0001], ["Ge", "1a", 0.7495, 0, 0.749], ["Ge", "1a", 0.9978, 0, 0.4983], ["Ge", "1b", 0.3723, 0.5, 0.622], ["Si", "1a", 0.249, 0, 0.2478], ["Si", "1b", 0.1239, 0.5, 0.8756], ["Si", "1b", 0.6232, 0.5, 0.3726], ["Si", "1b", 0.8759, 0.5, 0.1248]], "relaxed_in": "r²SCAN", "starting_structure": "a calculated one from the Open Quantum Materials Database"}, "values": {"band_gap_eV": 1.17, "gap_type": "indirect", "valence_top_at": "zone-boundary point k = (0.5, 0.5, −0.5)", "conduction_bottom_at": "zone-boundary point k = (0, 0.5, 0)", "least_direct_gap_eV": 1.5, "least_direct_gap_at": "near k = (0.14, 0.5, −0.15)", "band_gap_with_spin_orbit_eV": 1.11, "least_direct_gap_with_spin_orbit_eV": 1.44}, "ground_state": {"method": "r²SCAN", "program": "dft", "energy_above_hull_meV_per_atom": 30, "band_gap_eV": 0.47, "band_gap_with_spin_orbit_eV": 0.42, "magnetic_order": "none"}, "run_times": {"this_property": ["HSE06 single point with band energies (24 atoms, 48 k-points, bands at 7 k-points): 81 s on 32 vCPUs (AMD EPYC).", "HSE06 single point with band energies (24 atoms, 12 k-points, bands at 2 k-points): 31 s on 16 vCPUs (AMD EPYC).", "HSE06+SOC single point with band energies (24 atoms, 12 k-points, bands at 2 k-points): 3.2 min on 32 vCPUs (AMD EPYC).", "Together these used 2.6 vCPU-hours."]}}